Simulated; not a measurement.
{"formula": "ZrCr2", "space_group": "Cmcm", "property": "plasma frequency and Fermi velocity", "method": {"name": "r²SCAN", "program": "The DFT code and BoltzTraP2 26.3.1", "known_error": "In our tests on 28 metals, its plasma frequencies missed the measured ones by 13% in the median and were mostly too high, most of all in the magnets Fe and FeSn, at 1.7 and 2.6 times the measured."}, "notes": ["BoltzTraP2 interpolated the bands from 1715 irreducible k-points. The sums over the Fermi surface are at 300 K, without spin–orbit coupling. The plasma frequency is Drude's, unscreened. All electrons are taken to have one mean free path λ, which isn't calculated. Correlations that make electrons heavier are left out.", "These are the figures of the magnetic order that is given, and can change much with that order.", "The remaining notes are on the crystal's structure and ground state.", "r²SCAN puts the magnetic metals Cr, Fe and Co too low in energy beside many of their compounds, so one that has been made can seem unstable, most of all where that element is among its competing phases.", "r²SCAN can give a metal moments that are too large, or that the real one lacks, and can choose the wrong order.", "r²SCAN's large moments on Cr made several metals' volumes over 5% too large in our tests."], "caution": "The crystal's structure or ground state is in some doubt; see the notes after the results.", "structure": {"cell": {"a": 5.386, "b": 8.686, "c": 17.063}, "sites": [["Zr", "8f", 0, 0.1458, 0.1559], ["Zr", "8f", 0, 0.4851, 0.0934], ["Cr", "4a", 0, 0, 0], ["Cr", "4c", 0, 0.6316, 0.25], ["Cr", "8d", 0.25, 0.25, 0], ["Cr", "8f", 0, 0.1862, 0.6245], ["Cr", "8g", 0.2488, 0.8899, 0.25]], "relaxed_in": "r²SCAN", "starting_structure": "a calculated one from the Materials Project"}, "values": {"plasma_frequency_eV": 1.84, "rms_fermi_velocity_1e5_m_per_s": 1.7, "resistivity_times_mean_free_path_1e-16_ohm_m2": 26.8, "lowest_plasma_frequency_eV": 1.56, "highest_plasma_frequency_eV": 2.14, "resistivity_times_mean_free_path_along_best_axis_1e-16_ohm_m2": 21.0, "resistivity_times_mean_free_path_along_worst_axis_1e-16_ohm_m2": 34.8, "spin_polarisation_of_current_percent": 10}, "ground_state": {"method": "r²SCAN", "program": "dft", "energy_above_hull_meV_per_atom": 127, "magnetic_order": "ferrimagnetic"}, "notes_on_the_results": {"notes": ["The plasma frequency is 2.14 eV along a, 1.78 along c and 1.56 along b, with a root mean square of 1.84.", "The resistivity times λ is 21.0 × 10⁻¹⁶ Ω m² along a, 27.9 along c and 34.8 along b, with a harmonic mean of 26.8.", "The mean plasma frequency is 1.37 eV for the majority spin and 1.23 eV for the minority spin, which add in squares. In these sums the two spins have 0.36 and 0.38 states per eV and atom, with root-mean-square velocities of 1.81 and 1.60 × 10⁵ m/s. With one relaxation time, the current's spin polarisation is 10%, in favour of the majority spin.", "The remaining notes are on the crystal's structure and ground state.", "The crystal's relaxation began in space group P6_3/mmc with 24 atoms in the primitive cell, and didn't keep that symmetry.", "Another structure of this formula, one from the Materials Project in space group I4_1/amd, lies 8 meV per atom below the crystal.", "A non-collinear magnetic order, of which none was calculated, is likely to be lower."]}, "run_times": {"this_property": ["r²SCAN single point with band energies, 20 runs (24 atoms, 300 k-points, spin-polarised): from 73 s (bands at 50 k-points) to 3.2 min (bands at 286 k-points) on 16 vCPUs (AMD EPYC), summing to 46 min.", "BoltzTraP2, band interpolation and Boltzmann transport, 5 runs (24 atoms): from 6 s (36 bands, 50 irreducible k-points) to 22 s (37 bands, 1,715 irreducible k-points) on 4 vCPUs (AMD EPYC), summing to 52 s.", "Together these used 12 vCPU-hours."]}}